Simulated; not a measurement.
{"formula": "Sc2SiAs", "space_group": "Cmcm", "property": "plasma frequency and Fermi velocity", "method": {"name": "r²SCAN", "program": "The DFT code and BoltzTraP2 26.3.1", "known_error": "In our tests on 28 metals, its plasma frequencies missed the measured ones by 13% in the median and were mostly too high, most of all in the magnets Fe and FeSn, at 1.7 and 2.6 times the measured."}, "notes": ["BoltzTraP2 interpolated the bands from 624 irreducible k-points. The sums over the Fermi surface are at 300 K, without spin–orbit coupling. The plasma frequency is Drude's, unscreened. All electrons are taken to have one mean free path λ, which isn't calculated. Correlations that make electrons heavier are left out."], "values": {"plasma_frequency_eV": 2.86, "rms_fermi_velocity_1e5_m_per_s": 4.56, "resistivity_times_mean_free_path_1e-16_ohm_m2": 28.3, "lowest_plasma_frequency_eV": 2.31, "highest_plasma_frequency_eV": 3.63, "resistivity_times_mean_free_path_along_best_axis_1e-16_ohm_m2": 16.7, "resistivity_times_mean_free_path_along_worst_axis_1e-16_ohm_m2": 44.2}, "structure": {"cell": {"a": 3.968, "b": 20.922, "c": 3.746}, "sites": [["Sc", "4c", 0, 0.063, 0.25], ["Sc", "4c", 0, 0.3166, 0.25], ["Si", "4c", 0, 0.461, 0.25], ["As", "4c", 0, 0.1875, 0.25]], "relaxed_in": "r²SCAN", "starting_structure": "a calculated one from the Alexandria database"}, "ground_state": {"method": "r²SCAN", "program": "dft", "energy_above_hull_meV_per_atom": 31, "magnetic_order": "none"}, "notes_on_the_results": {"notes": ["The plasma frequency is 3.63 eV along c, 2.46 along a and 2.31 along b, with a root mean square of 2.86. On their own k-mesh, these sums have 0.29 states per eV and atom at the Fermi level.", "The resistivity times λ is 16.7 × 10⁻¹⁶ Ω m² along c, 42.3 along b and 44.2 along a, with a harmonic mean of 28.3."]}, "run_times": {"this_property": ["r²SCAN single point with band energies, 5 runs (8 atoms, 288 k-points): from 15 s (bands at 102 k-points) to 42 s (bands at 320 k-points) on 4 vCPUs, summing to 2.0 min.", "BoltzTraP2, band interpolation and Boltzmann transport, 3 runs (8 atoms, 4 bands): from 4 s (102 irreducible k-points) to 5 s (624 irreducible k-points) on 4 vCPUs (Intel Xeon), summing to 14 s.", "Together these used 8.9 vCPU-minutes."]}}